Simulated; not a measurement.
{"series": "On CoCl₂(10-14), one Co atom takes one I after another", "what_changes": "their number", "about": "These values are gathered from the members' own records, and the series may have further members that aren't given here. A pair of members is compared in the methods that have both. The methods disagree on it if two put it in opposite orders, each by more than any stated margin, and it's otherwise too close to tell if one is within that margin. Signs are counted likewise. A percentage is null where the mean size is within the margin. Agreement between methods doesn't show that they're right.", "quantities": [{"quantity": "the energy to take up the last ligand from its acid, in eV", "methods_and_checks": ["A model of a step in thermal atomic layer etching. Materials and reagents are varied systematically, so this pair needn't be a known or workable etch. Each value is the energy of its equation's right side less the left, so a large positive one is a very unfavourable step. What isn't in square brackets is a gas. Each gas is the one written molecule, though some would condense or form dimers, as those of Al and Ga do strongly. Plane-wave PAW DFT, with no zero-point terms. Learned potentials proposed the structures, r²SCAN+rVV10 converged them, and any other method is a single point on those. RPBE has no dispersion term, so can put a state that dispersion binds, as it does a large adsorbed molecule, far too high. This sort missed our check against the temperatures at which chlorosilanes and TiCl₄ begin to etch fluoride powders, which tests only an order. Over 17 cases, the energy of an atom's whole removal from one flat face in r²SCAN+rVV10 put 28 of 38 like pairs (74%) in the measured order, where the mark was 75% and chance gives 50%. Those cases rest on seven slabs, and no other ligand or sort of surface was tested. With two or more ligands on the atom, one search alone can miss a far lower form. "], "members": [{"member": "1", "note": "[surface] + HI → [Co with 1 I] + HCl. HSE06-D3(BJ) is less sure here.", "r²SCAN+rVV10": -0.15, "HSE06-D3(BJ)": -0.23, "rev-vdW-DF2": -0.22, "RPBE": -0.09, "ωB97M-V": -0.11}, {"member": "2", "note": "[Co with 1 I] + HI → [Co with 2 I] + HCl. HSE06-D3(BJ) is less sure here.", "r²SCAN+rVV10": -0.12, "HSE06-D3(BJ)": -0.23, "rev-vdW-DF2": -0.25, "RPBE": -0.05, "ωB97M-V": -0.09}], "agreement": {"margin": 0.03, "all methods but RPBE": {"on_each_member's_sign": {"agree": 2, "disagree": 0}, "on_each_pair's_order": {"agree": 0, "disagree": 0, "too_close_to_tell": 1}}, "all methods": {"on_each_member's_sign": {"agree": 2, "disagree": 0}, "on_each_pair's_order": {"agree": 0, "disagree": 0, "too_close_to_tell": 1}}, "HSE06-D3(BJ) against r²SCAN+rVV10": {"on_each_member's_sign": {"agree": 2, "disagree": 0}, "on_each_pair's_order": {"agree": 0, "disagree": 0, "too_close_to_tell": 1}, "mean_difference": -0.095, "mean_absolute_difference_as_percent_of_the_mean_size": 70.4, "mean_absolute_difference_in_changes_between_members_as_percent_of_their_mean_size": null}, "rev-vdW-DF2 against r²SCAN+rVV10": {"on_each_member's_sign": {"agree": 2, "disagree": 0}, "on_each_pair's_order": {"agree": 0, "disagree": 0, "too_close_to_tell": 1}, "mean_difference": -0.1, "mean_absolute_difference_as_percent_of_the_mean_size": 74.1, "mean_absolute_difference_in_changes_between_members_as_percent_of_their_mean_size": null}, "ωB97M-V against r²SCAN+rVV10": {"on_each_member's_sign": {"agree": 2, "disagree": 0}, "on_each_pair's_order": {"agree": 0, "disagree": 0, "too_close_to_tell": 1}, "mean_difference": 0.035, "mean_absolute_difference_as_percent_of_the_mean_size": 25.9, "mean_absolute_difference_in_changes_between_members_as_percent_of_their_mean_size": null}, "RPBE against r²SCAN+rVV10": {"on_each_member's_sign": {"agree": 2, "disagree": 0}, "on_each_pair's_order": {"agree": 0, "disagree": 0, "too_close_to_tell": 1}, "mean_difference": 0.065, "mean_absolute_difference_as_percent_of_the_mean_size": 48.1, "mean_absolute_difference_in_changes_between_members_as_percent_of_their_mean_size": null}}}, {"quantity": "the energy for the atom to leave with its ligands, in eV", "methods_and_checks": ["A model of a step in thermal atomic layer etching. Materials and reagents are varied systematically, so this pair needn't be a known or workable etch. Each value is the energy of its equation's right side less the left, so a large positive one is a very unfavourable step. What isn't in square brackets is a gas. Each gas is the one written molecule, though some would condense or form dimers, as those of Al and Ga do strongly. Plane-wave PAW DFT, with no zero-point terms. Learned potentials proposed the structures, r²SCAN+rVV10 converged them, and any other method is a single point on those. RPBE has no dispersion term, so can put a state that dispersion binds, as it does a large adsorbed molecule, far too high. This sort missed our check against the temperatures at which chlorosilanes and TiCl₄ begin to etch fluoride powders, which tests only an order. Over 17 cases, the energy of an atom's whole removal from one flat face in r²SCAN+rVV10 put 28 of 38 like pairs (74%) in the measured order, where the mark was 75% and chance gives 50%. Those cases rest on seven slabs, and no other ligand or sort of surface was tested. With two or more ligands on the atom, one search alone can miss a far lower form. "], "members": [{"member": "1", "note": "[Co with 1 I] → [vacancy] + CoClI. HSE06-D3(BJ) is less sure here.", "r²SCAN+rVV10": 2.81, "HSE06-D3(BJ)": 3.06, "rev-vdW-DF2": 2.14, "RPBE": 0.75, "ωB97M-V": 3.06}, {"member": "2", "note": "[Co with 2 I] → [vacancy] + CoI₂. HSE06-D3(BJ) is less sure here.", "r²SCAN+rVV10": 2.73, "HSE06-D3(BJ)": 3.07, "rev-vdW-DF2": 2.17, "RPBE": 0.58, "ωB97M-V": 2.99}], "agreement": {"margin": 0.03, "all methods but RPBE": {"on_each_member's_sign": {"agree": 2, "disagree": 0}, "on_each_pair's_order": {"agree": 0, "disagree": 0, "too_close_to_tell": 1}}, "all methods": {"on_each_member's_sign": {"agree": 2, "disagree": 0}, "on_each_pair's_order": {"agree": 0, "disagree": 0, "too_close_to_tell": 1}}, "HSE06-D3(BJ) against r²SCAN+rVV10": {"on_each_member's_sign": {"agree": 2, "disagree": 0}, "on_each_pair's_order": {"agree": 0, "disagree": 0, "too_close_to_tell": 1}, "mean_difference": 0.295, "mean_absolute_difference_as_percent_of_the_mean_size": 10.6, "mean_absolute_difference_in_changes_between_members_as_percent_of_their_mean_size": 112.5}, "rev-vdW-DF2 against r²SCAN+rVV10": {"on_each_member's_sign": {"agree": 2, "disagree": 0}, "on_each_pair's_order": {"agree": 0, "disagree": 0, "too_close_to_tell": 1}, "mean_difference": -0.615, "mean_absolute_difference_as_percent_of_the_mean_size": 22.2, "mean_absolute_difference_in_changes_between_members_as_percent_of_their_mean_size": 137.5}, "ωB97M-V against r²SCAN+rVV10": {"on_each_member's_sign": {"agree": 2, "disagree": 0}, "on_each_pair's_order": {"agree": 1, "disagree": 0}, "mean_difference": 0.255, "mean_absolute_difference_as_percent_of_the_mean_size": 9.2, "mean_absolute_difference_in_changes_between_members_as_percent_of_their_mean_size": 12.5}, "RPBE against r²SCAN+rVV10": {"on_each_member's_sign": {"agree": 2, "disagree": 0}, "on_each_pair's_order": {"agree": 1, "disagree": 0}, "mean_difference": -2.1, "mean_absolute_difference_as_percent_of_the_mean_size": 76.0, "mean_absolute_difference_in_changes_between_members_as_percent_of_their_mean_size": 112.5}}}, {"quantity": "the energy of the whole removal from this site, in eV", "methods_and_checks": ["A model of a step in thermal atomic layer etching. Materials and reagents are varied systematically, so this pair needn't be a known or workable etch. Each value is the energy of its equation's right side less the left, so a large positive one is a very unfavourable step. What isn't in square brackets is a gas. Each gas is the one written molecule, though some would condense or form dimers, as those of Al and Ga do strongly. Plane-wave PAW DFT, with no zero-point terms. Learned potentials proposed the structures, r²SCAN+rVV10 converged them, and any other method is a single point on those. RPBE has no dispersion term, so can put a state that dispersion binds, as it does a large adsorbed molecule, far too high. This sort missed our check against the temperatures at which chlorosilanes and TiCl₄ begin to etch fluoride powders, which tests only an order. Over 17 cases, the energy of an atom's whole removal from one flat face in r²SCAN+rVV10 put 28 of 38 like pairs (74%) in the measured order, where the mark was 75% and chance gives 50%. Those cases rest on seven slabs, and no other ligand or sort of surface was tested. With two or more ligands on the atom, one search alone can miss a far lower form. "], "members": [{"member": "1", "note": "[surface] + HI → [vacancy] + CoClI + HCl. HSE06-D3(BJ) is less sure here.", "r²SCAN+rVV10": 2.66, "HSE06-D3(BJ)": 2.83, "rev-vdW-DF2": 1.92, "RPBE": 0.67, "ωB97M-V": 2.95}, {"member": "2", "note": "[surface] + 2 HI → [vacancy] + CoI₂ + 2 HCl. HSE06-D3(BJ) is less sure here.", "r²SCAN+rVV10": 2.46, "HSE06-D3(BJ)": 2.6, "rev-vdW-DF2": 1.71, "RPBE": 0.44, "ωB97M-V": 2.79}], "agreement": {"margin": 0.03, "all methods but RPBE": {"on_each_member's_sign": {"agree": 2, "disagree": 0}, "on_each_pair's_order": {"agree": 1, "disagree": 0}}, "all methods": {"on_each_member's_sign": {"agree": 2, "disagree": 0}, "on_each_pair's_order": {"agree": 1, "disagree": 0}}, "HSE06-D3(BJ) against r²SCAN+rVV10": {"on_each_member's_sign": {"agree": 2, "disagree": 0}, "on_each_pair's_order": {"agree": 1, "disagree": 0}, "mean_difference": 0.155, "mean_absolute_difference_as_percent_of_the_mean_size": 6.1, "mean_absolute_difference_in_changes_between_members_as_percent_of_their_mean_size": 15.0}, "rev-vdW-DF2 against r²SCAN+rVV10": {"on_each_member's_sign": {"agree": 2, "disagree": 0}, "on_each_pair's_order": {"agree": 1, "disagree": 0}, "mean_difference": -0.745, "mean_absolute_difference_as_percent_of_the_mean_size": 29.1, "mean_absolute_difference_in_changes_between_members_as_percent_of_their_mean_size": 5.0}, "ωB97M-V against r²SCAN+rVV10": {"on_each_member's_sign": {"agree": 2, "disagree": 0}, "on_each_pair's_order": {"agree": 1, "disagree": 0}, "mean_difference": 0.31, "mean_absolute_difference_as_percent_of_the_mean_size": 12.1, "mean_absolute_difference_in_changes_between_members_as_percent_of_their_mean_size": 20.0}, "RPBE against r²SCAN+rVV10": {"on_each_member's_sign": {"agree": 2, "disagree": 0}, "on_each_pair's_order": {"agree": 1, "disagree": 0}, "mean_difference": -2.0, "mean_absolute_difference_as_percent_of_the_mean_size": 78.3, "mean_absolute_difference_in_changes_between_members_as_percent_of_their_mean_size": 15.0}}}, {"quantity": "the energy of the whole removal from the bulk crystal, in eV", "methods_and_checks": ["A model of a step in thermal atomic layer etching. Materials and reagents are varied systematically, so this pair needn't be a known or workable etch. Each value is the energy of its equation's right side less the left, so a large positive one is a very unfavourable step. What isn't in square brackets is a gas. Each gas is the one written molecule, though some would condense or form dimers, as those of Al and Ga do strongly. Plane-wave PAW DFT, with no zero-point terms. Learned potentials proposed the structures, r²SCAN+rVV10 converged them, and any other method is a single point on those. RPBE has no dispersion term, so can put a state that dispersion binds, as it does a large adsorbed molecule, far too high. This sort missed our check against the temperatures at which chlorosilanes and TiCl₄ begin to etch fluoride powders, which tests only an order. Over 17 cases, the energy of an atom's whole removal from one flat face in r²SCAN+rVV10 put 28 of 38 like pairs (74%) in the measured order, where the mark was 75% and chance gives 50%. Those cases rest on seven slabs, and no other ligand or sort of surface was tested. With two or more ligands on the atom, one search alone can miss a far lower form. "], "members": [{"member": "1", "note": "[Co's share of the crystal] + HI → CoClI + HCl.", "r²SCAN+rVV10": 2.12, "HSE06-D3(BJ)": 2.15, "rev-vdW-DF2": 1.69, "RPBE": 0.56, "ωB97M-V": 2.22}, {"member": "2", "note": "[Co's share of the crystal] + 2 HI → CoI₂ + 2 HCl.", "r²SCAN+rVV10": 1.91, "HSE06-D3(BJ)": 1.93, "rev-vdW-DF2": 1.48, "RPBE": 0.33, "ωB97M-V": 2.06}], "agreement": {"margin": 0.03, "all methods but RPBE": {"on_each_member's_sign": {"agree": 2, "disagree": 0}, "on_each_pair's_order": {"agree": 1, "disagree": 0}}, "all methods": {"on_each_member's_sign": {"agree": 2, "disagree": 0}, "on_each_pair's_order": {"agree": 1, "disagree": 0}}, "HSE06-D3(BJ) against r²SCAN+rVV10": {"on_each_member's_sign": {"agree": 2, "disagree": 0}, "on_each_pair's_order": {"agree": 1, "disagree": 0}, "mean_difference": 0.025, "mean_absolute_difference_as_percent_of_the_mean_size": 1.2, "mean_absolute_difference_in_changes_between_members_as_percent_of_their_mean_size": 4.8}, "rev-vdW-DF2 against r²SCAN+rVV10": {"on_each_member's_sign": {"agree": 2, "disagree": 0}, "on_each_pair's_order": {"agree": 1, "disagree": 0}, "mean_difference": -0.43, "mean_absolute_difference_as_percent_of_the_mean_size": 21.3, "mean_absolute_difference_in_changes_between_members_as_percent_of_their_mean_size": 0.0}, "ωB97M-V against r²SCAN+rVV10": {"on_each_member's_sign": {"agree": 2, "disagree": 0}, "on_each_pair's_order": {"agree": 1, "disagree": 0}, "mean_difference": 0.125, "mean_absolute_difference_as_percent_of_the_mean_size": 6.2, "mean_absolute_difference_in_changes_between_members_as_percent_of_their_mean_size": 23.8}, "RPBE against r²SCAN+rVV10": {"on_each_member's_sign": {"agree": 2, "disagree": 0}, "on_each_pair's_order": {"agree": 1, "disagree": 0}, "mean_difference": -1.57, "mean_absolute_difference_as_percent_of_the_mean_size": 77.9, "mean_absolute_difference_in_changes_between_members_as_percent_of_their_mean_size": 9.5}}}]}